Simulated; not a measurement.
{"formula": "Ca2Bi2Se5", "space_group": "P-3m1", "property": "point defect", "of": {"defect": "Li on Ca's site"}, "method": {"name": "r²SCAN+rVV10 supercell at one k-point, searched from several starting structures in PBEsol, corrected for its size, and set against HSE06's band edges", "program": "VASP 6.6.1, with our DFT code for the band edges and the permittivity, and pydefect 0.10.1 for the correction", "known_error": "Twenty-four acceptors' levels were 0.26 eV from measured ones on average, and mostly too deep; formation energies were 0.5 eV off for Schottky and Frenkel pairs, nearly all in halides, and a like calculation of neutral oxygen vacancies was 0.8 eV off."}, "notes": ["Charges from +1 to −1 were calculated, in a supercell of 63 atoms whose images lie 11.0 Å apart. There, at one mean-value k-point, away from Γ, VASP relaxed eight defect structures with PBEsol, and then, with r²SCAN+rVV10, the best at each charge that the defect held. A relaxation stops, often at its first step in the second functional, once it is predicted to gain under 4 meV more in the first or 8 meV in the second, and that gain is counted. One that runs out of steps may have up to 50 meV left. The size correction (after Kumagai and Oba) uses a static permittivity of 12 to 37 by axis.", "Only the nearest neighbours are listed, so longer bonds may be left out.", "The remaining notes are on the crystal's structure and ground state.", "The ground state's two gaps alone don't show whether spin–orbit coupling has inverted the bands.", "Without spin–orbit coupling, the gap in r²SCAN+rVV10 of a compound of Pb, Bi or Po can be far wider than the real one, as it is in PbTe and Bi₂Te₃.", "With spin–orbit coupling a gap in r²SCAN+rVV10 is usually too narrow, unless the bands are inverted, so it needn't be nearer the real one than the gap without."], "values": {"host_band_gap_eV": 1.44, "stable_charges": [0, -1], "transition_levels": [{"charges": "0/-1", "above_valence_band_eV": 0.01, "below_conduction_band_eV": 1.43, "kind": "shallow acceptor"}], "formation_energy_with_fermi_level_at_valence_band_top_eV": {"0": 0.5, "-1": 0.51}, "formation_energy_with_fermi_level_in_mid_gap_eV": -0.21, "growth_for_these_energies": {"favours_the_defect": "most", "chemical_potentials_from_elements_at_0_K_eV": {"Li": -2.21, "Ca": -4.67}, "in_equilibrium_with": ["the phases into which the crystal would decompose, in its place", "elemental Se", "solid Bi₂Se₃ from the Materials Project", "solid CaSe from the Materials Project", "solid LiBiSe₂ (structure by analogy)"]}}, "structure": {"cell": {"a": 4.163, "c": 16.638}, "sites": [["Ca", "2d", "1/3", "2/3", 0.1027], ["Bi", "2c", 0, 0, 0.3227], ["Se", "1a", 0, 0, 0], ["Se", "2d", "1/3", "2/3", 0.4147], ["Se", "2d", "1/3", "2/3", 0.7955]], "relaxed_in": "r²SCAN+rVV10", "starting_structure": "a calculated one, made by putting other elements into a structure from the Materials Project or the Crystallography Open Database and relaxing it with the learned potential PET-OMat"}, "ground_state": {"method": "r²SCAN+rVV10", "program": "our DFT code", "energy_above_hull_meV_per_atom": 15, "magnetic_order": "none"}, "notes_on_the_results": {"notes": ["Aligned by the mean electrostatic potential, HSE06's valence-band top lies 0.20 eV below r²SCAN+rVV10's, and its conduction-band bottom 0.05 eV above r²SCAN+rVV10's, whose gap is 1.19 eV with the supercell's settings. These values leave out spin–orbit coupling, which narrows the ground state's gap by 0.69 eV. Unless it is said below, a deep level stays put while those edges move, so its depth changes by that edge's shift.", "The level (0/−1) is shallow: no deeper state of its hole was found by a search that began in PBEsol, and a hydrogen-like model with a calculated band mass of 0.59 free-electron masses binds it by roughly 0.013 eV.", "At a charge of −1, it has 6 Se at 2.91 to 2.97 Å, where Ca had 6 Se at 2.94 Å.", "These energies put the crystal 15 meV per atom above its competing phases of other formulas, which is within the functional's error, so it is taken as level with them, which narrows the chemical potentials' range or fixes them.", "With the Fermi level less than 0.93 eV below the conduction-band bottom its energy is below zero, so it would form until it had pushed the Fermi level back."]}, "run_times": {"this_property": ["Our DFT code, r²SCAN single point, 2 runs (9 atoms): 6 s (36 k-points) and 13 s (225 k-points) on 4 vCPUs (AMD EPYC).", "Our DFT code, r²SCAN single point with band energies, 2 runs (9 atoms, 36 k-points): 7 s (bands at 5 k-points) and 18 s (bands at 59 k-points) on 4 vCPUs (AMD EPYC).", "Our DFT code, HSE06 single point (9 atoms, 98 k-points): 47 s on 16 vCPUs (AMD EPYC).", "Our DFT code, r²SCAN single point with band energies (9 atoms, 98 k-points, bands at 4 k-points): 9 s on 4 vCPUs (AMD EPYC).", "Our DFT code, r²SCAN DFPT Γ-point phonons, permittivity and Born charges with their ground state (9 atoms, 144 k-points, further k-points of its own for the field's response): 55 s on 16 vCPUs (AMD EPYC).", "pydefect, finite-size charge corrections, 8 runs: 2 to 3 s each on 4 vCPUs (AMD EPYC), summing to 23 s.", "Its runs, timed or not, include those on the perfect crystal, and any on an element, but not those behind its hull of competing phases."]}}